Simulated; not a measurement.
{"formula": "Sc2Mg3Fe2", "space_group": "Cmmm", "property": "plasma frequency and Fermi velocity", "method": {"name": "r²SCAN", "program": "The DFT code and BoltzTraP2 26.3.1", "known_error": "In our tests on 28 metals, its plasma frequencies missed the measured ones by 13% in the median and were mostly too high, most of all in the magnets Fe and FeSn, at 1.7 and 2.6 times the measured."}, "notes": ["BoltzTraP2 interpolated the bands from 360 irreducible k-points. The sums over the Fermi surface are at 300 K, without spin–orbit coupling. The plasma frequency is Drude's, unscreened. All electrons are taken to have one mean free path λ, which isn't calculated. Correlations that make electrons heavier are left out.", "These are the figures of the magnetic order that is given, and can change much with that order.", "The remaining notes are on the crystal's structure and ground state.", "r²SCAN puts the magnetic metals Cr, Fe and Co too low in energy beside many of their compounds, so one that has been made can seem unstable, most of all where that element is among its competing phases.", "r²SCAN can give a metal moments that are too large, or that the real one lacks, and can choose the wrong order."], "values": {"plasma_frequency_eV": 3.56, "rms_fermi_velocity_1e5_m_per_s": 4.89, "resistivity_times_mean_free_path_1e-16_ohm_m2": 21.4, "lowest_plasma_frequency_eV": 1.17, "highest_plasma_frequency_eV": 4.48, "resistivity_times_mean_free_path_along_best_axis_1e-16_ohm_m2": 14.0, "resistivity_times_mean_free_path_along_worst_axis_1e-16_ohm_m2": 126}, "structure": {"cell": {"a": 3.833, "b": 21.285, "c": 3.413}, "sites": [["Sc", "4i", 0, 0.1758, 0], ["Mg", "2a", 0, 0, 0], ["Mg", "4j", 0, 0.4164, 0.5], ["Fe", "4j", 0, 0.282, 0.5]], "relaxed_in": "r²SCAN", "starting_structure": "a guess, made by putting other elements into a structure that a learned potential had relaxed, and scaling its cell"}, "ground_state": {"method": "r²SCAN", "program": "dft", "energy_above_hull_meV_per_atom": 82, "magnetic_order": "antiferromagnetic"}, "notes_on_the_results": {"notes": ["The plasma frequency is 4.48 eV along a, 4.08 along c and 1.17 along b, with a root mean square of 3.56. On their own k-mesh, these sums have 0.40 states per eV and atom at the Fermi level.", "The resistivity times λ is 14.0 × 10⁻¹⁶ Ω m² along a, 16.6 along c and 126 along b, with a harmonic mean of 21.4."]}, "run_times": {"this_property": ["r²SCAN single point with band energies, 5 runs (14 atoms, 352 k-points, spin-polarised): from 23 s (bands at 68 k-points) to 66 s (bands at 320 k-points) on 16 vCPUs (AMD EPYC), summing to 3.9 min.", "BoltzTraP2, band interpolation and Boltzmann transport, 3 runs (14 atoms): from 8 s (18 bands, 68 irreducible k-points) to 11 s (20 bands, 360 irreducible k-points) on 4 vCPUs (AMD EPYC), summing to 29 s.", "Together these used 65 vCPU-minutes."]}}